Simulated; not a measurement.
{"title": "Diffusion of Os through Ta₂N, by Ta vacancies", "series": ["Guests in Ta₂N, on the Ta site", "Os in conducting nitrides, on a metal's site"], "method": "Plane-wave PAW DFT in our DFT code, in a neutral periodic cell of the ideal crystal, of fixed size, at 0 K, with no zero-point energy or spin–orbit coupling. The learned potential PET-OMat-S 1.0 proposed starting structures, and gives none of the values. r²SCAN relaxed them with quicker settings: a 2×2×2 k-mesh, a smearing of 0.2 eV, coarser grids, larger cores for a host's late metals, and plane waves that fade out around 390 eV. r²SCAN's energies are single points at those structures, on a 6×6×6 mesh (interpolated from a coarser one) with that cutoff at 570 eV and a search for lower electronic and magnetic states, and are extrapolated from a smearing of 0.1 eV to none. PBEsol, RPBE and optB86b-vdW gave single points on the coarse mesh, with spin only where r²SCAN has moments and with those structures stretched to each one's own lattice, and take r²SCAN's correction for the mesh. Tantalum has 13 valence electrons.", "search": "The potential found 26 forms and tried 102 paths between them. r²SCAN then made 15 relaxations, screened the saddles that could matter by single points, and made 12 climbing-image elastic bands, from bent starts. No saddle's vibrations were calculated. The search allows one vacancy, within 5.5 Å of the guest, and at most one host atom on a wrong site, so it leaves out clusters of vacancies. This is diffusion through the perfect lattice, while in a real film grain boundaries are often much faster.", "definitions": "The migration barrier is the highest saddle of the lowest path found on which the guest can travel without end, over the defect's lowest form. The pair has to travel as a whole, so the vacancy must also get round the guest, or leave it and come back. A binding energy is positive where the two attract. The activation energies are the highest saddle over the lone guest on its site, with and without the cost of making the vacancy, and hold at low temperature while few guests are paired. But where a vacancy costs less than the binding energy, most guests on these sites are paired in equilibrium, so the one with equilibrium vacancies counts from the pair, and equals the migration barrier. Clusters aren't allowed for. A guest that prefers another sort of site has to pay that difference too. A removed host atom goes to a reservoir at either of two limits. Each is where the host meets that pure element (body-centred cubic Ta; N₂ gas) or, if that comes first, where the other element's vacancies cost nothing. Each method has its own limits, which are named as in r²SCAN. These are outer bounds, which ignore antisites, the host's other compounds and any that the guest would form. A relaxation volume is by how much the defect would swell the crystal at a fixed shape (which the bulk modulus also assumes), and directions are on the conventional cell's three axes.", "known_errors": "Against measurements, the main method's activation energies with equilibrium vacancies, taken at a pure element's chemical potential or midway between the two and not at these records' narrower limits, were 51% off on average (2.25 eV, and at worst 101% too high, for Mo in MoSi₂) for 10 cases in TiC, ZrC, NbC, NiAl, MoSi₂, TiSi₂, CoSi₂ and TiN, and 9 were too high. That misses our mark for the values. The other functionals erred alike. The cell's size and the search's limits explain a part. The rest, which wasn't tested, is probably that real samples are off stoichiometry, and diffuse by clusters of defects or along boundaries. So diffusion in a real film may be many decades faster. The barrier wasn't checked apart from the other terms. In tests, a final mesh 1.6 times as dense moved 9 barriers by 0.01 eV on average (0.4% of their size, and 0.03 eV at most), and 21 vacancies' formation energies by 0.03 eV on average (1.4% of their size, and 0.13 eV at most). Cells of twice the size moved 14 barriers by 0.09 eV on average (3.0% of their size, and 0.39 eV at most), and 12 vacancies' formation energies by 0.07 eV on average (2.3% of their size, and 0.29 eV at most). VASP in our DFT code's place moved 7 barriers by 0.01 eV on average (0.3% of their size, and 0.02 eV at most), and 4 vacancies' formation energies by 0.01 eV on average (0.3% of their size, and 0.02 eV at most). The search can miss a lower path or form. Of 53 routes that a test searched again, twice as hard and with other potentials, 4 ended with a saddle or a resting form over 0.1 eV lower, and 2 with one that much higher, by up to 23% of the barrier. Binding energies are less sure in proportion. The denser mesh moved 7 of them by 0.03 eV on average (9% of their size, and 0.06 eV at most), and the larger cells moved 10 by 0.04 eV (10%, and 0.14 eV at most).", "host": {"name": "Ta₂N", "structure": "ε-Fe₂N type, a hexagonal metal with half its octahedral holes filled", "space_group": "P-31m (162)", "r²SCAN lattice constants, Å": [5.29, 5.29, 4.931], "r²SCAN bulk modulus, GPa": 298, "supercell": "108 sites, at least 11.67 Å from their images", "formation energy, eV per atom": {"r²SCAN": -1.03, "PBEsol": -1.06, "RPBE": -0.78, "optB86b-vdW": -1.03}, "r²SCAN mean Bader charges, e": {"Ta": 0.93, "N": -1.85}, "r²SCAN chemical potentials, in eV from the pure elements'": {"Ta-rich": {"Ta": 0.0, "N": -3.09}, "N-rich": {"Ta": -1.54, "N": 0.0}}}, "values": {"migration barrier, eV": {"r²SCAN": 3.43, "PBEsol": 3.53, "RPBE": 3.25, "optB86b-vdW": 3.32}, "vacancy's formation energy, eV": {"against pure Ta": {"r²SCAN": 2.55, "PBEsol": 2.77, "RPBE": 2.24, "optB86b-vdW": 2.67}, "Ta-rich": {"r²SCAN": 2.55, "PBEsol": 2.77, "RPBE": 2.24, "optB86b-vdW": 2.67}, "N-rich": {"r²SCAN": 1.0, "PBEsol": 1.18, "RPBE": 1.06, "optB86b-vdW": 1.12}}, "activation energy with equilibrium vacancies, eV": {"Ta-rich": {"r²SCAN": 5.32, "PBEsol": 5.71, "RPBE": 4.88, "optB86b-vdW": 5.41}, "N-rich": {"r²SCAN": 3.78, "PBEsol": 4.12, "RPBE": 3.71, "optB86b-vdW": 3.86}}, "binding energy of the lowest pair, eV": {"r²SCAN": 0.65, "PBEsol": 0.59, "RPBE": 0.6, "optB86b-vdW": 0.58}, "activation energy at a fixed concentration of vacancies, eV": {"r²SCAN": 2.77, "PBEsol": 2.94, "RPBE": 2.65, "optB86b-vdW": 2.74}, "r²SCAN binding energy of a pair 4.93 Å apart, partly with the quicker settings, eV": 0.11, "the path's highest hop that moves the guest": {"in which": "the guest moves 3.3 Å", "its top over the lowest pair, eV": {"r²SCAN": 3.22, "PBEsol": 3.53, "RPBE": 3.09, "optB86b-vdW": 3.29}}, "directions": "That barrier is for travel within the (0 0 1) plane or any equivalent. A vacancy that goes further than 5.5 Å from the guest wasn't tried, and might open more directions at that barrier.", "migration barrier in all three dimensions (an upper bound), eV": {"r²SCAN": 3.6, "PBEsol": 3.87, "RPBE": 3.44, "optB86b-vdW": 3.68}, "agreement": "r²SCAN, PBEsol, RPBE and optB86b-vdW put the migration barrier from 3.25 to 3.53 eV, a spread of 8% of r²SCAN's value."}, "rates": {"about": "Each is log₁₀ of a rate in s⁻¹, as ν exp(−E/kT) with that functional's energy. ν is 3 THz, the frequency in a sine-shaped well of the limiting hop's r²SCAN height, length and mass. That leaves out the entropy and the number of equivalent hops, which can add two or more decades, and an error of 0.1 eV is 0.75 decades at 400 °C.", "one pair's passages over the highest saddle": {"100 °C": {"r²SCAN": -33.8, "PBEsol": -35.2, "RPBE": -31.4, "optB86b-vdW": -32.4}, "400 °C": {"r²SCAN": -13.2, "PBEsol": -13.9, "RPBE": -11.8, "optB86b-vdW": -12.4}, "800 °C": {"r²SCAN": -3.6, "PBEsol": -4.1, "RPBE": -2.8, "optB86b-vdW": -3.1}}}, "the lowest form, in r²SCAN": {"form": "The guest is on a site of Ta, 0.16 Å from its centre. Empty site: Ta (3.2 Å from the guest).", "guest's nearest atoms' distances, Å": {"N": [2.06, 2.14, 2.14]}, "guest's Bader charge, e": -0.38, "guest's Bader volume, Å³": 20.0, "guest's moment, μB": 0.0, "relaxation volume, Å³": -6.7, "atoms around the guest (x y z from it, Å)": "N 1.59 0.00 1.31; N -0.99 1.51 -1.15; N -0.99 -1.51 -1.15; Ta 2.49 1.49 0.08; Ta 2.49 -1.49 0.08; Ta 0.74 1.52 -2.43; Ta 0.74 -1.52 -2.43; Ta -0.17 2.99 0.11; Ta -0.17 -2.99 0.11; Ta 0.67 1.51 2.52; Ta 0.67 -1.51 2.52; Ta -1.90 0.00 -2.39; Ta -2.75 1.48 0.13; Ta -2.75 -1.48 0.13"}, "the highest saddle, in r²SCAN": {"on a hop in which": "an atom of Ta moves 2.97 Å", "that atom's nearest atoms' distances, Å": {"N": [2.08, 2.14, 2.36], "Os": [2.56], "Ta": [2.62, 2.67]}, "guest's nearest atoms' distances, Å": {"N": [2.09, 2.1], "Ta": [2.56, 2.58]}, "guest's Bader charge, e": -0.83, "guest's Bader volume, Å³": 18.8, "guest's moment, μB": 0.0, "relaxation volume, Å³": -0.3, "atoms around the guest (x y z from it, Å)": "N -0.73 1.09 -1.63; N 1.86 -0.49 0.86; Ta 1.34 -2.16 -0.38; Ta 1.00 1.09 2.12; Ta 0.12 2.69 -0.42; Ta -1.69 -0.47 2.11; Ta -2.53 1.06 -0.41; N -0.63 -2.19 -1.67; Ta 2.77 1.00 -0.36; Ta 1.04 -1.91 2.21; Ta -2.35 -2.00 -0.42; Ta 1.00 1.00 -2.87; Ta -1.59 -0.48 -2.82; N -3.36 -0.48 0.80"}, "path": {"about": "Energies here are r²SCAN's with the quicker settings, over form A, which is the lowest with the final ones. These hops can be repeated without end, and each round advances the guest by 4.58 Å along [1 -1 0] on average.", "forms": {"A": {"energy, eV": 0.0, "form": "The guest is on a site of Ta, 0.16 Å from its centre. Empty site: Ta (3.2 Å from the guest)."}, "B": {"energy, eV": 0.23, "form": "The guest is on a site of Ta, 0.14 Å from its centre. Empty site: Ta (3.2 Å from the guest)."}, "C": {"energy, eV": 0.41, "form": "The guest is on a site of Ta, 0.24 Å from its centre. Empty site: Ta (2.8 Å from the guest)."}, "D": {"energy, eV": 0.41, "form": "The guest is on a site of Ta, 0.1 Å from its centre. Empty site: Ta (3.0 Å from the guest)."}, "E": {"energy, eV": 0.22, "form": "The guest is on a site of Ta, 0.13 Å from its centre. Empty site: Ta (4.2 Å from the guest)."}}, "hops": [{"from": "A", "to": "B", "in which": "an atom of Ta moves 2.87 Å", "top, eV": 3.21}, {"from": "B", "to": "C", "in which": "the guest moves 2.96 Å", "top, eV": 2.32}, {"from": "C", "to": "D", "in which": "an atom of Ta moves 2.97 Å", "top, eV": 3.34}, {"from": "D", "to": "E", "in which": "an atom of Ta moves 2.83 Å", "top, eV": 3.32}, {"from": "E", "to": "D", "in which": "an atom of Ta moves 2.83 Å", "top, eV": 3.32}, {"from": "D", "to": "C", "in which": "an atom of Ta moves 2.97 Å", "top, eV": 3.34}, {"from": "C", "to": "B", "in which": "the guest moves 2.96 Å", "top, eV": 2.32}, {"from": "B", "to": "A", "in which": "an atom of Ta moves 2.87 Å", "top, eV": 3.21}, {"from": "A", "to": "A", "in which": "the guest moves 3.3 Å", "top, eV": 3.15}]}, "run_times": ["r²SCAN relaxation of the perfect supercell, in our DFT code (108 atoms): 62 s on 16 vCPUs (AMD EPYC).", "r²SCAN single points at the full cutoff, on the fine mesh with a search for lower electronic states, and on the coarse mesh, in our DFT code, 2 runs (107 to 108 atoms): 744 to 807 s each on 32 vCPUs (AMD EPYC, Intel Xeon).", "single points in PBEsol, RPBE, optB86b-vdW, in our DFT code, 2 runs (107 to 108 atoms): 249 to 561 s each on 8 vCPUs (Intel Xeon).", "relaxations of a reference crystal or molecule in each functional, in our DFT code, 8 runs (1 to 9 atoms): 7 to 70 s each on 8 vCPUs (AMD EPYC).", "a search for forms and paths with the learned potential PET-OMat-S 1.0, which only proposes structures (107 atoms): 651 s on 8 vCPUs (Intel Xeon).", "a stretch of the search for the lowest path, which is many r²SCAN relaxations and elastic bands, in our DFT code (107 atoms): 600 s on one H100.", "r²SCAN single points at the full cutoff, on the fine mesh with a search for lower electronic states, and on the coarse mesh, in our DFT code, 9 runs (107 to 108 atoms): 31 to 40 s each on one H100.", "single points in PBEsol, RPBE, optB86b-vdW, in our DFT code, 2 runs (107 to 108 atoms): 12 to 88 s each on one H100.", "a search for single sites' forms with the learned potential PET-OMat-S 1.0, which only proposes structures, 2 runs (107 to 108 atoms): 64 to 506 s each on 4 vCPUs (AMD EPYC).", "r²SCAN relaxations of one site, in our DFT code, 2 runs (107 to 108 atoms): 203 to 264 s each on 8 vCPUs (AMD EPYC, AMD EPYC 9755)."]}